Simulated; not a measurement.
{"formula": "Ba24Sr5", "space_group": "Cm", "property": "electric field gradients and quadrupole couplings", "method": {"name": "r²SCAN", "program": "dft", "known_error": "In our tests on 74 crystals, none a known magnet or with a U, 83 quadrupole couplings lay typically 10% from the measured ones, but small ones can be far off, and in four salts with nearly degenerate d orbitals Fe's Mössbauer splittings were mostly 1.6 to 3 times too large."}, "notes": ["The gradients are for atoms at rest. Vzz is the tensor's principal value of largest size. A coupling is the size of eQVzz/h, for the isotope's tabulated quadrupole moment Q (Stone, IAEA, INDC(NDS)-0833, 2021). A site's number counts its element's sites in the structure's order.", "The gradients are those of the magnetic state, whose order, uneven filling of the orbitals or slight distortion can give a site a gradient or an asymmetry that the structure's symmetry forbids. Where it makes a site's atoms differ, the largest is given. An NQR line leaves out the hyperfine field of that order, which would split it."], "caution": "Some of these results are doubtful; see the notes after them.", "values": {"sites": {"Ba1": {"Vzz_1e21_V_per_m2": 4.82, "asymmetry": 0.03, "isotope": "137Ba", "quadrupole_coupling_size_MHz": 27.5, "highest_NQR_line_MHz": 13.8}, "Ba2": {"Vzz_1e21_V_per_m2": 3.51, "asymmetry": 0.53, "isotope": "137Ba", "quadrupole_coupling_size_MHz": 20.0, "highest_NQR_line_MHz": 10.5}, "Ba3": {"Vzz_1e21_V_per_m2": 3.36, "asymmetry": 0.86, "isotope": "137Ba", "quadrupole_coupling_size_MHz": 19.2, "highest_NQR_line_MHz": 10.7}, "Ba4": {"Vzz_1e21_V_per_m2": 3.42, "asymmetry": 0.45, "isotope": "137Ba", "quadrupole_coupling_size_MHz": 19.5, "highest_NQR_line_MHz": 10.1}, "Ba5": {"Vzz_1e21_V_per_m2": 3.52, "asymmetry": 0.63, "isotope": "137Ba", "quadrupole_coupling_size_MHz": 20.1, "highest_NQR_line_MHz": 10.7}, "Ba6": {"Vzz_1e21_V_per_m2": 3.49, "asymmetry": 0.58, "isotope": "137Ba", "quadrupole_coupling_size_MHz": 19.9, "highest_NQR_line_MHz": 10.5}, "Ba7": {"Vzz_1e21_V_per_m2": 4.04, "asymmetry": 0.5, "isotope": "137Ba", "quadrupole_coupling_size_MHz": 23.0, "highest_NQR_line_MHz": 12.0}, "Ba8": {"Vzz_1e21_V_per_m2": 3.34, "asymmetry": 0.07, "isotope": "137Ba", "quadrupole_coupling_size_MHz": 19.0, "highest_NQR_line_MHz": 9.52}, "Ba9": {"Vzz_1e21_V_per_m2": 3.36, "asymmetry": 0.71, "isotope": "137Ba", "quadrupole_coupling_size_MHz": 19.1, "highest_NQR_line_MHz": 10.3}, "Ba10": {"Vzz_1e21_V_per_m2": 3.73, "asymmetry": 0.39, "isotope": "137Ba", "quadrupole_coupling_size_MHz": 21.3, "highest_NQR_line_MHz": 10.9}, "Ba11": {"Vzz_1e21_V_per_m2": 3.28, "asymmetry": 0.44, "isotope": "137Ba", "quadrupole_coupling_size_MHz": 18.7, "highest_NQR_line_MHz": 9.67}, "Ba12": {"Vzz_1e21_V_per_m2": 3.29, "asymmetry": 0.35, "isotope": "137Ba", "quadrupole_coupling_size_MHz": 18.8, "highest_NQR_line_MHz": 9.59}, "Ba13": {"Vzz_1e21_V_per_m2": 2.83, "asymmetry": 0.89, "isotope": "137Ba", "quadrupole_coupling_size_MHz": 16.2, "highest_NQR_line_MHz": 9.07}, "Ba14": {"Vzz_1e21_V_per_m2": 3.75, "asymmetry": 0.39, "isotope": "137Ba", "quadrupole_coupling_size_MHz": 21.4, "highest_NQR_line_MHz": 11.0}, "Sr1": {"Vzz_1e21_V_per_m2": -0.32, "asymmetry": 0.94, "isotope": "87Sr", "quadrupole_coupling_size_MHz": 2.4, "highest_NQR_line_MHz": 0.369}, "Sr2": {"Vzz_1e21_V_per_m2": 0.27, "asymmetry": 0.95, "isotope": "87Sr", "quadrupole_coupling_size_MHz": 2.03, "highest_NQR_line_MHz": 0.312}, "Sr3": {"Vzz_1e21_V_per_m2": 0.6, "asymmetry": 0.46, "isotope": "87Sr", "quadrupole_coupling_size_MHz": 4.4, "highest_NQR_line_MHz": 0.72}, "Sr4": {"Vzz_1e21_V_per_m2": -0.52, "asymmetry": 0.95, "isotope": "87Sr", "quadrupole_coupling_size_MHz": 3.83, "highest_NQR_line_MHz": 0.59}}}, "structure": {"cell": {"a": 15.553, "b": 22.049, "c": 13.312, "beta": 124.26}, "sites": [["Ba", "2a", 0, 0, 0], ["Ba", "2a", 0.043, 0, 0.554], ["Ba", "2a", 0.2297, 0, 0.9194], ["Ba", "2a", 0.7229, 0, 0.455], ["Ba", "4b", 0.0057, 0.4078, 0.1026], ["Ba", "4b", 0.102, 0.3138, 0.9256], ["Ba", "4b", 0.1202, 0.2925, 0.4221], ["Ba", "4b", 0.1345, 0.0931, 0.3619], ["Ba", "4b", 0.1934, 0.4081, 0.7363], ["Ba", "4b", 0.2595, 0.155, 0.1492], ["Ba", "4b", 0.3439, 0.3426, 0.324], ["Ba", "4b", 0.4124, 0.1825, 0.5534], ["Ba", "4b", 0.4293, 0.2935, 0.0447], ["Ba", "4b", 0.465, 0.3623, 0.7366], ["Sr", "2a", 0.4114, 0, 0.7319], ["Sr", "2a", 0.4158, 0, 0.3777], ["Sr", "2a", 0.7776, 0, 0.0995], ["Sr", "4b", 0.2342, 0.1789, 0.7359]], "relaxed_in": "r²SCAN", "starting_structure": "a calculated one from the Alexandria database"}, "ground_state": {"method": "r²SCAN", "program": "dft", "energy_above_hull_meV_per_atom": 59, "magnetic_order": "ferrimagnetic", "kind_of_order_is_decided_in_this_method": false}, "notes_on_the_results": {"notes": ["At Sr1, Sr2, Sr3 and Sr4, a coarser mesh of k-points may change the gradient by up to a quarter, or by 0.04 × 10²¹ V/m² where it is small.", "Where the asymmetry is near 1, Vzz's sign and axis say little.", "The remaining notes are on the crystal's structure and ground state.", "The crystal's relaxation began in space group I-43m with 29 atoms in the primitive cell, and didn't keep that symmetry.", "The magnetic order is undecided, since the lowest states are too close to rank with confidence. DFT often gives a metal weak moments that the real one lacks, so this one's may not be real."]}, "run_times": {"this_property": ["r²SCAN single point with electric field gradients, with its SCF unconverged, 4 runs (29 atoms, spin-polarised): from 22 min to 70 min (both of those: 60 k-points) on 16 vCPUs, summing to 2.6 h.", "r²SCAN single point with electric field gradients, 2 runs (29 atoms, spin-polarised): 37 min (36 k-points) and 84 min (60 k-points) on 32 vCPUs (Intel Xeon).", "Together these used 107 vCPU-hours."]}}